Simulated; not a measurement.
{"what": "The least recoil energy that knocks Cl off a surface, as in sputtering and in the ion step of plasma atomic layer etching", "surface": "Si(100)-(2×1), with one Cl on each dimer atom", "kick": "It's given to the Cl atom, along the outward normal.", "series": "Other records change the material, its ending, the modifier, its coverage, the kicked atoms or the angle.", "method": "Born–Oppenheimer molecular dynamics in plane-wave PAW DFT, with r²SCAN in VASP, a cutoff of 400 eV and no dipole correction. It has a shifted 2×2 mesh, Gaussian smearing of 0.08 eV, whose free energy it follows, and the PAW files Cl, H and Si.", "search": "The kicked atoms are given one common velocity, and the rest start still, at 0 K. Velocity Verlet moves them on VASP's forces, with no thermostat and a time step that keeps each move under about 0.1 Å. As bonds stretch, the electrons are solved again from spin-polarised starts, and a lower state is taken. A trial near the threshold then goes back to about where that state became the lower. The energy that it still gains is added to the outward motion of the kicked atoms and their ligands. A trial ends once the leading atom has turned back, or has come clear, with whatever it carries, by 2.5 Å more than the covalent radii's sum and at least 4 Å, or by 0.8 Å less once it's over the whole slab and pulled by under 0.2 eV/Å. One that does neither in 1.6 ps or 700 steps, or that nears the slab's next image, counts as not leaving. One that is clear counts as leaving if it has energy to spare. That is its kinetic energy along the normal, less the binding that remains and the numerical drift of the total energy, of which a hot molecule, or one with atoms that weren't kicked, is charged only its rise's share. The binding comes from the slab and the fragment calculated apart, each neutral and as it stands. Kicks are tried until one that takes it off and one that doesn't lie within 6%. That assumes that a stronger kick never does less, which can fail where the atom runs into others or can take them with it. Where that seemed likely, a weaker kick was tried too.", "limits": "This is one site and one direction, and counts only the first flight. What leaves is taken to be neutral, and the electrons stay in their lowest state that was found. Their total spin is free to change, which a real flight may be too quick for, and would then cost more. There are no vibrations, which would spread the threshold, and no spin–orbit coupling, which would lower it for a heavy open-shell atom. It isn't the ion energy at which sputtering begins, since an ion passes on only part of its energy, and that has to be turned outwards.", "check_against_measurements": "Three thresholds in r²SCAN were checked against electron-beam damage. A threshold's largest part is the energy to free an atom, which was checked by 24 elements' cohesive energies, without zero-point or spin–orbit terms. In r²SCAN those are a mean of 0.36 eV (6%) off, and the differences between elements 0.51 eV (25%), of which 94% have the right sign. The three thresholds meet the marks that were set beforehand, but those differences miss theirs, of 20%, so a comparison between elemental solids is rough. Its bonds to other elements weren't checked.", "slab": "Cl₈H₁₆Si₅₆, over 118 Å². The slab was cut from the bulk crystal, with 7 atomic layers and an H-capped back. The lowest 2 layers and their H are held. Its lattice is r²SCAN+rVV10's, from our DFT code. Its free atoms were relaxed in r²SCAN in VASP, to a largest force of 0.03 eV/Å.", "threshold_in_r²SCAN": {"eV": 5.02, "between_eV": [4.841, 5.107], "found": "where the spare energy vanishes, by interpolation", "the_Cl_leaves_just_above_it_as": "Cl", "ratio_to_the_frozen_removal_energy": 1.24}, "the_kicked_atoms": {"about": "In r²SCAN, before the kick. Bonds are judged by distance, up to 1.25 times the covalent radii's sum, but none is counted between a compound's cations, and only one for an H on a non-metal. Bader's charges scatter by about 0.1 e between like atoms, and divide a bond between the host's own atoms unreliably.", "kicked_mass_Da": 35.5, "depth_of_the_Cl_under_the_highest_atom_Å": 0.0, "bonds_to_the_rest_Å": {"Cl–Si": [2.06]}, "Bader_charges_e": {"the_kicked_Cl": -0.73, "mean_of_the_atoms_that_hold_it": {"Si": 0.67}}, "the_slab's_gap_on_these_k_points_eV": 1.54}, "frozen_removal_energy": {"about": "The energy to take the kicked atoms far away with every atom frozen, theirs and the slab's, as single points on the r²SCAN structure. The slab and the free atoms are each neutral, and each the lowest that a few starting spins led to. The other methods start from r²SCAN's electronic states, and only rVV10 has long-range dispersion. Nothing relaxes, so it's more than a desorption energy.", "eV": {"r²SCAN": 4.06, "r²SCAN+rVV10": 4.19, "PBEsol": 4.33, "RPBE": 3.78, "HSE06": 4.06}, "the_methods": "agree that it costs energy", "spread_eV": 0.55, "spread_%_of_r²SCAN's": 13.5, "moments_in_r²SCAN_μB": {"free Cl": 1, "the slab that is left": 1.0}}, "trials_in_r²SCAN": [{"kick_eV": 4.841, "outcome": "Cl comes clear, but would fall back", "after_fs": 150, "steps_calculated": 48, "highest_rise_Å": 2.91, "kinetic_energy_along_the_normal_eV": 0.07, "binding_that_remains_eV": 0.37, "spare_eV": -0.33, "gained_by_changes_of_spin_state_eV": 0.03, "drift_of_the_total_energy_%_of_the_kick": 0.8}, {"kick_eV": 5.107, "outcome": "Cl leaves", "after_fs": 106, "steps_calculated": 38, "highest_rise_Å": 2.92, "kinetic_energy_along_the_normal_eV": 0.44, "binding_that_remains_eV": 0.24, "spare_eV": 0.16, "gained_by_changes_of_spin_state_eV": 0.01, "drift_of_the_total_energy_%_of_the_kick": 0.6}, {"kick_eV": 5.99, "outcome": "Cl leaves", "after_fs": 73, "steps_calculated": 32, "highest_rise_Å": 2.81, "kinetic_energy_along_the_normal_eV": 1.53, "binding_that_remains_eV": 0.24, "spare_eV": 1.26, "gained_by_changes_of_spin_state_eV": 0.05, "drift_of_the_total_energy_%_of_the_kick": 0.6}], "the_slowest_flight_that_left": {"about": "In r²SCAN, after the kick of 5.107 eV. The rise, the kinetic energy and the pull are along the normal, for the centre of mass of the kicked atoms with any ligands that hung on them, less any that have broken away. Their moment is that within the PAW spheres, which hold only part of it.", "columns": ["fs", "rise_Å", "kinetic_energy_eV", "the_cell's_potential_energy_eV", "pull_back_eV_per_Å", "moment_μB"], "rows": [[10.14, 0.51, 4.11, 0.96, 2.73, 0.0], [22.52, 1.04, 2.72, 2.16, 2.41, 0.0], [38.04, 1.57, 1.59, 3.2, 1.89, 0.0], [58.66, 2.08, 0.83, 4.0, 1.01, 0.41], [82.51, 2.53, 0.54, 4.24, 0.36, 0.5]], "hardest_pull_eV_per_Å": 2.74, "at_a_rise_of_Å": 0.6, "as_Cl_comes_clear": {"angle_from_the_normal_deg": 21, "kinetic_energy_of_its_sideways_motion_eV": 0.07, "kinetic_energy_of_the_slab_eV": 0.35, "largest_move_of_an_atom_of_the_slab_Å": 0.26}}, "least_energy_of_a_particle_that_could_give_the_kick": {"about": "By the kinematics of one elastic head-on collision, from the r²SCAN threshold. They hold only for one direct hit from behind the atom, as by an electron that has crossed a thin foil, and aren't thresholds for a plasma's ions.", "an_ion_eV": {"He": 13.8, "Ne": 5.43, "Ar": 5.04, "Kr": 6.01, "Xe": 7.5}, "an_electron_keV": 75.5}, "tests_of_the_method": {"The frozen removal energy in r²SCAN on a Γ-centred 3×3 mesh": {"eV": 4.06, "difference_eV": 0.0, "difference_%": 0.0}}, "structure": {"about": "In Å, with atoms counted from 0.", "cell": [[10.872, 0.0, 0.0], [0.0, 10.872, 0.0], [0.0, 0.0, 24.9]], "symbols": ["Si", "Si", "Si", "Si", "Si", "Si", "Si", "Si", "Si", "Si", "Si", "Si", "Si", "Si", "Si", "Si", "Si", "Si", "Si", "Si", "Si", "Si", "Si", "Si", "Si", "Si", "Si", "Si", "Si", "Si", "Si", "Si", "Si", "Si", "Si", "Si", "Si", "Si", "Si", "Si", "Si", "Si", "Si", "Si", "Si", "Si", "Si", "Si", "Si", "Si", "Si", "Si", "Si", "Si", "Si", "Si", "H", "H", "H", "H", "H", "H", "H", "H", "H", "H", "H", "H", "H", "H", "H", "H", "Cl", "Cl", "Cl", "Cl", "Cl", "Cl", "Cl", "Cl"], "positions": [[5.436, 5.436, 2.927], [8.154, 8.154, 2.927], [5.436, 0.0, 2.927], [8.154, 2.718, 2.927], [0.0, 5.436, 2.927], [2.718, 8.154, 2.927], [0.0, 0.0, 2.927], [2.718, 2.718, 2.927], [9.513, 6.795, 4.286], [1.359, 9.513, 4.286], [9.513, 1.359, 4.286], [1.359, 4.077, 4.286], [4.077, 6.795, 4.286], [6.795, 9.513, 4.286], [4.077, 1.359, 4.286], [6.795, 4.077, 4.286], [8.175, 5.414, 5.643], [0.022, 8.132, 5.643], [8.132, 0.022, 5.643], [10.85, 2.74, 5.643], [2.696, 5.458, 5.643], [5.414, 8.175, 5.643], [2.74, 10.85, 5.643], [5.458, 2.696, 5.643], [1.359, 6.794, 7.078], [4.077, 9.513, 7.078], [1.359, 1.359, 6.923], [4.077, 4.077, 6.922], [6.794, 6.795, 6.923], [9.512, 9.513, 6.923], [6.795, 1.359, 7.078], [9.513, 4.077, 7.078], [0.0, 5.436, 8.475], [2.718, 8.153, 8.475], [0.0, 0.0, 8.245], [2.718, 2.718, 8.245], [5.436, 5.436, 8.244], [8.154, 8.154, 8.244], [5.436, 0.0, 8.475], [8.153, 2.718, 8.474], [4.143, 6.729, 9.726], [6.861, 9.447, 9.726], [4.011, 1.424, 9.725], [6.729, 4.142, 9.725], [9.447, 6.86, 9.725], [1.293, 9.578, 9.725], [9.579, 1.294, 9.726], [1.425, 4.011, 9.726], [3.222, 4.932, 10.939], [5.94, 7.65, 10.94], [2.215, 0.503, 10.938], [4.933, 3.221, 10.939], [7.651, 5.939, 10.938], [10.368, 8.657, 10.938], [8.658, 10.368, 10.939], [0.504, 2.214, 10.939], [4.63, 4.63, 2.004], [6.241, 6.241, 2.004], [7.348, 7.348, 2.004], [8.959, 8.959, 2.004], [4.632, 10.068, 2.0], [6.24, 0.804, 2.0], [7.35, 1.914, 2.0], [8.958, 3.522, 2.0], [0.804, 6.24, 2.0], [10.068, 4.632, 2.0], [3.522, 8.958, 2.0], [1.914, 7.35, 2.0], [0.805, 0.805, 2.004], [10.066, 10.066, 2.004], [1.913, 1.913, 2.004], [3.523, 3.523, 2.004], [2.724, 5.429, 12.874], [5.442, 8.145, 12.875], [2.713, 0.004, 12.873], [5.432, 2.723, 12.873], [8.149, 5.441, 12.872], [10.866, 8.158, 12.872], [8.159, 10.867, 12.873], [0.009, 2.711, 12.874]], "held_atoms": [0, 1, 2, 3, 4, 5, 6, 7, 8, 9, 10, 11, 12, 13, 14, 15, 56, 57, 58, 59, 60, 61, 62, 63, 64, 65, 66, 67, 68, 69, 70, 71], "kicked_atoms": [72], "direction_of_the_kick": [0, 0, 1], "moves_of_over_0.2_Å_by_the_end_of_the_trial_at_5.107_eV": {"Si 35": [-0.03, 0.13, 0.17], "Si 36": [-0.13, 0.03, 0.17], "Si 40": [-0.09, -0.03, 0.23], "Si 47": [0.03, 0.09, 0.23], "Si 48": [0.0, 0.0, 0.26], "Si 51": [0.0, 0.01, 0.26], "Cl 72": [0.36, -0.36, 2.92], "Cl 75": [0.14, -0.15, 0.14]}}, "run_times": ["r²SCAN relaxation in VASP (80 atoms): 709 s on 32 vCPUs (AMD EPYC).", "single point in VASP (r²SCAN), 7 runs (79 to 80 atoms): 67 to 404 s each on 32 vCPUs (AMD EPYC).", "single points of a free atom or molecule in VASP, in several spin states (r²SCAN) (1 atoms): 31 s on 16 vCPUs (AMD EPYC).", "a leg of a r²SCAN trajectory in VASP, 7 runs (80 atoms): 632 to 5,285 s each on 32 vCPUs (AMD EPYC).", "single points in VASP (r²SCAN, r²SCAN+rVV10, PBEsol, RPBE), 2 runs (79 to 80 atoms): 222 to 283 s each on 32 vCPUs (AMD EPYC).", "single points of a free atom or molecule in VASP, in several spin states (r²SCAN, r²SCAN+rVV10, PBEsol, RPBE) (1 atoms): 41 s on 16 vCPUs (AMD EPYC).", "r²SCAN single point in VASP, with Bader's charges by critic2 (80 atoms): 101 s on 32 vCPUs (AMD EPYC).", "single points in VASP (r²SCAN, HSE06), 2 runs (79 to 80 atoms): 1,000 to 1,576 s each on 32 vCPUs (AMD EPYC).", "single points of a free atom or molecule in VASP, in several spin states (r²SCAN, HSE06) (1 atoms): 42 s on 16 vCPUs (Intel Xeon)."]}